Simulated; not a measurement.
{"formula": "SrCuScTeSe2", "space_group": "Cmcm", "property": "lattice thermal conductivity", "of": {"temperature_K": 300}, "method": {"name": "harmonic phonons by finite displacements in r²SCAN+rVV10", "program": "Our DFT code for the forces and phonopy 4.13 for the interpolation, with our own scripts for the force constants and sums", "known_error": "In our tests of r²SCAN, 11 of 136 crystals with a measured structure had an imaginary mode, and in 7 crystals whose lowest mode was at 20i to 73i cm⁻¹, VASP's lay within 9 cm⁻¹ of it."}, "notes": ["Wavevectors q are in the reciprocal axes of the conventional cell. After ≡ comes the shortest equivalent one.", "The values leave out spin–orbit coupling.", "The remaining notes are on the crystal's structure and ground state.", "r²SCAN+rVV10 puts Cu's and Ag's filled d levels too high, so such a compound's gap is typically 0.6 to 1.1 eV too narrow, and can close.", "With spin–orbit coupling a gap in r²SCAN+rVV10 is usually too narrow, so it needn't be nearer the real one than the gap without."], "structure": {"cell": {"a": 4.031, "b": 13.808, "c": 10.634}, "sites": [["Sr", "4c", 0, 0.2247, 0.25], ["Cu", "4c", 0, 0.5288, 0.25], ["Sc", "4a", 0, 0, 0], ["Te", "4c", 0, 0.9123, 0.25], ["Se", "8f", 0, 0.3724, 0.5618]], "relaxed_in": "r²SCAN+rVV10", "starting_structure": "a calculated one from the Open Quantum Materials Database"}, "values": {"conductivity_W_per_m_K": null}, "ground_state": {"method": "r²SCAN+rVV10", "program": "our DFT code", "energy_above_hull_meV_per_atom": 51, "magnetic_order": "none"}, "notes_on_the_results": {"notes": ["No conductivity was calculated, since the Boltzmann equation needs every phonon to be real.", "There are imaginary modes at 2 of the 6 wavevectors that were calculated. The lowest calculated mode is 27i cm⁻¹ at the zone-boundary point q = (1, 0, 0) ≡ (0, 1, 0). It has 30% of its kinetic energy on Se, 27% on Sr, 25% on Te and 12% on Sc, and moves the atoms mostly along c. So the crystal would distort at 0 K, unless zero-point motion prevents it. Heat can make such a structure stable, which harmonic phonons can't show."]}, "run_times": {"this_property": ["Our DFT code, r²SCAN+rVV10 single point, 55 runs: from 15 s (12 atoms, 192 k-points) to 81 s (24 atoms, 96 k-points) on 16 vCPUs (AMD EPYC), summing to 52 min.", "Our DFT code, r²SCAN DFPT permittivity and Born charges with their ground state (12 atoms, 144 k-points, further k-points of its own for the field's response): 83 s on 16 vCPUs (AMD EPYC).", "phonopy, phonon spectrum and thermal properties from given force constants (12 atoms): 5 s on 4 vCPUs (Intel Xeon).", "phonopy, phonon density of states from given force constants (12 atoms): 3 s on 4 vCPUs (Intel Xeon).", "Together these used 14 vCPU-hours."]}}